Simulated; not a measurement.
{"material": "Sn(100) on YF₃(001) (β-YF₃ structure)", "family": "metal films on oxides and halides", "design": {"metal": "Sn(100)", "substrate": "YF3(001)"}, "interface": "Sn(100) on YF₃(001) (β-YF₃ structure)", "metal_structure": "β-tin", "model": "A clean film on a clean face, at 0 K. It is strained to a common cell with at least six of its atoms to a layer, and never to a smaller one or a multiple of that, even where the two lattices match, so it usually meets the face at many different sites. The work of adhesion is the work to part them, or twice the metal's surface energy if that is less. The contact angle follows from it by the Young–Dupré equation.", "method": "r²SCAN+rVV10 with PAW at 450 eV, in the DFT code. The learned potential PET-MAD searched for the face's reconstruction and the film's placing, and DFT relaxed the lowest that it found, with the ceramic's lower half held and the film's outer layers rigid. There is no dipole correction. Each material's crystal and surface energy, and an insulator's band edges, were calculated once beforehand, and aren't among this design's timed runs.", "check_against_measurements": {"summary": "The work of adhesion was compared with published wetting, mostly read at second hand (Harding 1970, Ogino 1973, Li 1992, Gladkikh 2015, and others). Nearly all is of liquid drops, whose works were divided by 0.78, the median ratio of the liquids' measured tensions to the calculated surface energies. On 46 pairs, changes were 0.73 J/m² off, against 0.84 for predicting none, but changes of substrate alone were no better than predicting none, and Fe, Co and Ni on silica came out about 1 J/m² too low. So the least change is supported only for a change of metal. A single contact angle, fitted to all pairs, does better, at 0.60. Pairs that reacted in the laboratory were left out, though some are allowed here, such as Ti on MgO. The angle was not scored, and the height and the barrier are unchecked. Three pairs that were found later, on Y₂O₃ and BaTiO₃, were missed by 0.4 to 0.6 J/m², and leave those figures nearly as they are. Only 16 of the listed crystals were compared, so the rest are unchecked, as are films of Sb, Bi and compounds.", "properties": {"work of adhesion": {"bar": "missed, with an error in a change of 0.73 J/m² where at most 0.45 was allowed, and 73% of signs right where 80% were needed", "least_change_taken_as_resolved": "0.8 J/m²"}}, "failed": {"a work of adhesion's change between two substrates": "an error in a change of 0.68 J/m², against a bar of 0.45 and 0.60 for predicting no change"}}, "known_limit": "The work to part is the strained film's, while the metal's surface energy is the unstrained one. The contact angle, the cap on the work of adhesion and any interface energy therefore mix the two, and may be biased where the strain changes the film's area by over 5%, as it does in this cell. The size of that bias wasn't calculated.", "work_of_adhesion_J_per_m2": 0.43, "work_to_part_J_per_m2": 0.43, "work_to_part_before_sides_relax_J_per_m2": 0.53, "work_to_part_by_PET_MAD_J_per_m2": 0.24, "contact_angle_degrees": 106, "metal_surface_energy_J_per_m2": 0.59, "ceramic_surface_energy_mean_of_both_faces_J_per_m2": 1.05, "first_layer_above_highest_ceramic_atom_angstrom": 2.68, "first_layer_to_nearest_ceramic_atom": {"Sn–F": {"least_angstrom": 2.5, "mean_angstrom": 3.21}, "Sn–Y": {"least_angstrom": 3.22, "mean_angstrom": 4.11}}, "in_the_top_angstrom_of_a_cell_of_the_bare_face": "3 F and 1 Y", "area_angstrom2": 87.0, "film_principal_strains": [0.0017, -0.0611], "angle_as_laid_between_film_shortest_in_plane_bond_and_face_shortest_repeat_degrees": 13.4, "k_mesh": [4, 2, 1], "electron_barrier_with_HSE06_edges_eV": 4.06, "ceramic_HSE06_gap_on_its_mesh_eV": 10.32, "barrier_range_over_the_middle_atoms_eV": 1.07, "barrier_definition": "The bulk's HSE06 conduction edge, lined up on the electrostatic potential at the slab's middle atoms, less the slab's r²SCAN+rVV10 Fermi level. The range is the span of those atoms' line-ups. That span is between single sites of a thin, relaxed slab, and isn't the mean's error. In 173 test designs the innermost atoms alone moved the mean by at most about 0.25 eV.", "bulk_HSE06_and_r2SCAN_edges_seconds_on_16_CPUs": 31, "crystals": ["YF₃ is indexed in Pnma, with a = 6.364 Å, b = 6.838 Å, c = 4.347 Å, as DFT relaxed it. It started from the Crystallography Open Database's entry 4124705, which PET-MAD relaxed first."], "structure_relaxed_by_PET_MAD": {"cell_angstrom": [[6.364, 0.0, 0.0], [0.0, 13.677, 0.0], [0.0, 0.0, 31.093]], "elements": ["F", "F", "F", "F", "F", "F", "Y", "Y", "Y", "Y", "F", "F", "F", "F", "F", "F", "F", "F", "F", "F", "F", "F", "Y", "Y", "Y", "Y", "F", "F", "F", "F", "F", "F", "F", "F", "F", "F", "F", "F", "Y", "Y", "Y", "Y", "F", "F", "F", "F", "F", "F", "F", "F", "F", "F", "F", "F", "Y", "Y", "Y", "Y", "F", "F", "F", "F", "F", "F", "Sn", "Sn", "Sn", "Sn", "Sn", "Sn", "Sn", "Sn", "Sn", "Sn", "Sn", "Sn", "Sn", "Sn", "Sn", "Sn", "Sn", "Sn", "Sn", "Sn", "Sn", "Sn", "Sn", "Sn", "Sn", "Sn", "Sn", "Sn", "Sn", "Sn", "Sn", "Sn", "Sn", "Sn", "Sn", "Sn", "Sn", "Sn", "Sn", "Sn"], "positions_angstrom": [[2.521, 3.184, 5.501], [2.521, 10.023, 5.501], [2.522, 0.232, 5.5], [2.522, 7.071, 5.5], [0.271, 5.128, 6.167], [0.271, 11.967, 6.167], [3.981, 1.709, 6.3], [3.981, 8.547, 6.3], [2.376, 5.128, 6.665], [2.376, 11.966, 6.665], [6.081, 1.709, 6.825], [6.081, 8.548, 6.825], [4.338, 3.858, 6.897], [4.338, 10.697, 6.897], [4.338, 6.398, 6.897], [4.338, 13.237, 6.897], [1.156, 3.779, 8.04], [1.156, 10.618, 8.04], [1.156, 6.478, 8.039], [1.156, 13.316, 8.039], [3.018, 1.71, 8.199], [3.018, 8.548, 8.199], [5.627, 5.129, 8.245], [5.627, 11.967, 8.245], [0.832, 1.71, 8.853], [0.832, 8.548, 8.853], [3.321, 5.129, 8.955], [3.321, 11.967, 8.955], [5.308, 2.987, 9.094], [5.308, 9.826, 9.094], [5.308, 0.432, 9.094], [5.308, 7.271, 9.094], [2.164, 2.986, 10.26], [2.16, 9.827, 10.26], [2.162, 0.428, 10.256], [2.164, 7.268, 10.258], [0.229, 5.12, 10.436], [0.212, 11.958, 10.445], [4.02, 1.705, 10.55], [4.02, 8.548, 10.55], [2.458, 5.128, 11.012], [2.439, 11.967, 10.998], [6.223, 1.703, 11.188], [6.226, 8.558, 11.182], [4.318, 3.828, 11.379], [4.295, 10.675, 11.419], [4.33, 6.423, 11.359], [4.305, 13.252, 11.396], [1.301, 3.876, 12.524], [1.308, 10.72, 12.537], [1.284, 6.377, 12.514], [1.293, 13.216, 12.518], [2.986, 1.706, 12.542], [2.984, 8.533, 12.54], [5.688, 5.121, 12.654], [5.683, 11.964, 12.685], [0.895, 1.711, 13.126], [0.894, 8.542, 13.119], [3.642, 5.168, 13.534], [3.693, 12.03, 13.688], [5.717, 3.188, 13.785], [5.726, 10.021, 13.8], [5.721, 0.234, 13.794], [5.699, 7.071, 13.768], [5.671, 6.983, 16.875], [7.131, 4.243, 16.916], [4.463, 9.854, 16.835], [9.651, 12.436, 15.843], [8.352, 15.132, 16.222], [8.29, 8.327, 16.229], [9.575, 5.639, 15.693], [7.135, 11.131, 16.999], [5.701, 13.951, 16.939], [4.381, 16.801, 16.904], [8.934, 6.951, 18.808], [3.836, 4.3, 19.626], [7.705, 9.531, 19.72], [6.419, 12.391, 19.724], [5.08, 15.138, 19.725], [6.247, 6.019, 19.725], [7.47, 16.903, 19.756], [4.828, 8.731, 19.697], [9.934, 11.526, 19.413], [8.684, 14.254, 19.063], [5.821, 6.768, 22.66], [7.094, 4.033, 22.66], [4.548, 9.503, 22.66], [9.64, 12.239, 22.66], [8.367, 14.974, 22.66], [8.049, 8.82, 22.66], [9.322, 6.084, 22.66], [6.776, 11.555, 22.66], [5.503, 14.29, 22.66], [4.23, 17.026, 22.66], [9.003, 6.768, 25.593], [3.912, 4.033, 25.593], [7.73, 9.503, 25.593], [6.458, 12.239, 25.593], [5.185, 14.974, 25.593], [6.139, 6.084, 25.593], [7.412, 17.026, 25.593], [4.866, 8.82, 25.593], [9.958, 11.555, 25.593], [8.685, 14.29, 25.593]]}, "structure_relaxed_by_DFT": {"cell_angstrom": [[6.364, 0.0, 0.0], [0.0, 13.677, 0.0], [0.0, 0.0, 31.093]], "elements": ["F", "F", "F", "F", "F", "F", "Y", "Y", "Y", "Y", "F", "F", "F", "F", "F", "F", "F", "F", "F", "F", "F", "F", "Y", "Y", "Y", "Y", "F", "F", "F", "F", "F", "F", "F", "F", "F", "F", "F", "F", "Y", "Y", "Y", "Y", "F", "F", "F", "F", "F", "F", "F", "F", "F", "F", "F", "F", "Y", "Y", "Y", "Y", "F", "F", "F", "F", "F", "F", "Sn", "Sn", "Sn", "Sn", "Sn", "Sn", "Sn", "Sn", "Sn", "Sn", "Sn", "Sn", "Sn", "Sn", "Sn", "Sn", "Sn", "Sn", "Sn", "Sn", "Sn", "Sn", "Sn", "Sn", "Sn", "Sn", "Sn", "Sn", "Sn", "Sn", "Sn", "Sn", "Sn", "Sn", "Sn", "Sn", "Sn", "Sn", "Sn", "Sn"], "positions_angstrom": [[2.521, 3.184, 5.501], [2.521, 10.023, 5.501], [2.522, 0.232, 5.5], [2.522, 7.071, 5.5], [0.271, 5.128, 6.167], [0.271, 11.967, 6.167], [3.981, 1.709, 6.3], [3.981, 8.547, 6.3], [2.376, 5.128, 6.665], [2.376, 11.966, 6.665], [6.081, 1.709, 6.825], [6.081, 8.548, 6.825], [4.338, 3.858, 6.897], [4.338, 10.697, 6.897], [4.338, 6.398, 6.897], [4.338, 13.237, 6.897], [1.156, 3.779, 8.04], [1.156, 10.618, 8.04], [1.156, 6.478, 8.039], [1.156, 13.316, 8.039], [3.018, 1.71, 8.199], [3.018, 8.548, 8.199], [5.627, 5.129, 8.245], [5.627, 11.967, 8.245], [0.832, 1.71, 8.853], [0.832, 8.548, 8.853], [3.321, 5.129, 8.955], [3.321, 11.967, 8.955], [5.308, 2.987, 9.094], [5.308, 9.826, 9.094], [5.308, 0.432, 9.094], [5.308, 7.271, 9.094], [2.158, 2.994, 10.242], [2.156, 9.835, 10.245], [2.155, 0.42, 10.244], [2.153, 7.261, 10.244], [0.248, 5.121, 10.395], [0.247, 11.962, 10.398], [4.009, 1.705, 10.528], [4.007, 8.546, 10.525], [2.481, 5.125, 11.079], [2.477, 11.969, 11.086], [6.224, 1.707, 11.14], [6.221, 8.551, 11.124], [4.35, 3.811, 11.293], [4.343, 10.654, 11.305], [4.352, 6.432, 11.277], [4.352, 13.271, 11.286], [1.246, 3.862, 12.496], [1.244, 10.705, 12.496], [1.239, 6.385, 12.485], [1.231, 13.227, 12.493], [2.948, 1.706, 12.488], [2.954, 8.544, 12.488], [5.653, 5.118, 12.606], [5.647, 11.963, 12.621], [0.854, 1.708, 13.105], [0.855, 8.546, 13.079], [3.541, 5.136, 13.271], [3.539, 11.995, 13.301], [5.639, 3.172, 13.711], [5.643, 10.009, 13.714], [5.622, 0.247, 13.699], [5.615, 7.088, 13.664], [5.7, 6.879, 16.66], [7.119, 4.116, 16.658], [4.501, 9.726, 16.63], [9.621, 12.348, 15.763], [8.357, 15.045, 16.147], [8.244, 8.396, 16.131], [9.467, 5.733, 15.674], [7.086, 11.159, 16.807], [5.649, 13.951, 16.759], [4.34, 16.791, 16.676], [8.851, 6.983, 18.697], [3.782, 4.312, 19.383], [7.608, 9.629, 19.489], [6.299, 12.45, 19.509], [5.013, 15.193, 19.531], [6.161, 6.08, 19.505], [7.371, 17.001, 19.519], [4.772, 8.748, 19.486], [9.891, 11.544, 19.077], [8.609, 14.28, 19.002], [5.812, 6.758, 22.419], [7.085, 4.023, 22.419], [4.539, 9.494, 22.419], [9.631, 12.229, 22.419], [8.358, 14.965, 22.419], [8.04, 8.81, 22.419], [9.312, 6.075, 22.419], [6.767, 11.545, 22.419], [5.494, 14.281, 22.419], [4.221, 17.016, 22.419], [8.994, 6.758, 25.353], [3.903, 4.023, 25.353], [7.721, 9.494, 25.353], [6.448, 12.229, 25.353], [5.176, 14.965, 25.353], [6.13, 6.075, 25.353], [7.403, 17.016, 25.353], [4.858, 8.81, 25.353], [9.949, 11.546, 25.353], [8.676, 14.281, 25.353]]}, "run_times": ["search of a film's placings with PET-MAD (104 atoms): 78 s on 16 vCPUs (Intel Xeon).", "r²SCAN+rVV10 relaxation of a slab, 5 runs (40 to 104 atoms): 47 to 372 s each on 16 vCPUs (AMD EPYC, Intel Xeon).", "r²SCAN+rVV10 levels of a slab (104 atoms): 57 s on 16 vCPUs (Intel Xeon)."]}